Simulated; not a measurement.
{"formula": "Mn23C6", "space_group": "Fm-3m", "property": "magnetic ground state among collinear orders", "method": {"name": "r²SCAN", "program": "dft", "known_error": "On metals of V to Ni other than oxides and halides in our tests, it told rightly whether a magnet has a net moment or is an antiferromagnet in 82 of 96, made strong magnets' net moments 14% too large on average, and gave moments to 13 of 22 that have no magnetic order."}, "notes": ["The moments are spins alone, and a site's is that within a sphere whose radius is about 0.4 of its atom's shortest bond.", "A label such as Mn1 counts that element's sites, in the structure's order.", "Moments that are too large can reverse the polarisation's sign, as they do in iron.", "In our tests r²SCAN made most magnetic metals' net moments too large, a few by over half. A weak moment can be several times too large, and even a large one may not be real.", "r²SCAN's large moments on Mn made several metals' volumes over 5% too large in our tests."], "caution": "Some of these results are doubtful; see the notes after them.", "structure": {"cell": {"a": 10.651}, "sites": [["Mn", "4a", 0, 0, 0], ["Mn", "8c", 0.25, 0.25, 0.25], ["Mn", "32f", 0.384, 0.384, 0.384], ["Mn", "48h", 0, 0.1687, 0.1687], ["C", "24e", 0.2832, 0, 0]], "relaxed_in": "r²SCAN", "starting_structure": "a measured one from the Crystallography Open Database"}, "values": {"magnetic_order": "ferrimagnetic", "kind_of_order_is_decided_in_this_method": false, "net_moment_μB_per_formula_unit": 8.45, "magnetisation_T": 0.33, "site_moments_μB": {"Mn1": -3.39, "Mn2": -3.55, "Mn3": 1.75, "Mn4": [2.41, 1.72, -3.03], "C": [-0.13, -0.17]}, "spin_polarisation_at_fermi_level_percent": -20, "list_of_orders": [{"order": "the ground state's order (spins opposed in 2/3 of the Mn4–Mn4 pairs at 2.45 Å and none of the Mn3–Mn3 pairs at 2.47 Å)", "energy_meV_per_magnetic_atom": -200}, {"order": "spins opposed in all of the Mn4–Mn4 pairs at 2.45 Å and none of the Mn3–Mn3 pairs at 2.47 Å", "energy_meV_per_magnetic_atom": -196}, {"order": "spins opposed in all of the Mn4–Mn4 pairs at 2.45 Å and all of the Mn3–Mn3 pairs at 2.47 Å", "energy_meV_per_magnetic_atom": -185}, {"order": "parallel spins", "energy_meV_per_magnetic_atom": 0}]}, "ground_state": {"method": "r²SCAN", "program": "dft", "energy_above_hull_meV_per_atom": 94}, "notes_on_the_results": {"notes": ["By their coarse meshes of k-points, the list's energies can be several meV off.", "The polarisation is averaged over about 0.1 eV, and is negative since it favours the minority spin.", "The magnetic order is undecided, since the lowest states are too close to rank with confidence. One of them has a net moment of 5.7 μB per formula unit, and the values are for another. Spins are opposed in 2/3 of the Mn4–Mn4 pairs at 2.45 Å and in none of the Mn3–Mn3 pairs at 2.47 Å.", "This is the lowest state found from 103 collinear starts. The list's distances and energies, per Mn, are from rougher runs with fewer k-points, on one structure close to the final one. With the two compared states relaxed and with the full k-points, this state lies 94 meV per Mn below the state that parallel spins led to. Some spins of a parallel start turned over by themselves, so there is no relaxed parallel state to compare with. The list leaves out further states, from −183 up.", "By our own fit to the orders' energies, the couplings compete. So a non-collinear order, which this search leaves out, may be lower.", "In its magnetic order, a distortion strains the crystal by up to 0.4% and shifts atoms by up to 0.10 Å, which is averaged out in the structure that is given."]}}